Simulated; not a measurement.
{"formula": "Cu2NiSnS4", "space_group": "C2", "property": "orbital make-up of the electronic states", "method": {"name": "r²SCAN, with Löwdin's projections of the states", "program": "our DFT code", "known_error": "In our tests on 61 crystals, our DFT code and VASP agreed within 0.05 eV on a centre and 1 point on a share nine times in ten, but another choice of orbitals often changes a share by 10 to 60% of itself, and typically moves a centre by 0.1 eV, or by 0.3 for an early metal's d and 0.7 for a metal's p."}, "notes": ["Our DFT code projects the states on free atoms' orbitals, made orthogonal by Löwdin's method, and our own script averages over energy, so counts and shares are approximate.", "A shell's centre is the mean energy of the middle 80% of its filled states, over all its element's atoms, and its marks are the means around their 10% and 90% points. Its count includes its share of the bonds, so a formally empty shell has one too.", "Energies are from the Fermi level, and states are counted down to −12 eV, or −17 for Sn 5s, Sn 5p and S 3p. A shell may have gaps between its marks, so its centre is a mean and needn't be a level. Weight in a distant band can pull a mark far out, and the centre too.", "Densities of states are of both spins, and are converged to about 5%, except beside narrow peaks and in dips. Those at the Fermi level are averaged over about 0.1 eV, so beside a steep edge they take in its tail.", "The rest of the states lies in shells that aren't named, such as most elements' outer s, or in no orbital, as between the atoms. Most metals' empty p shells aren't projected on, so their neighbours' counts and shares take in part of that weight.", "These states are calculated without spin–orbit coupling, which would split Sn 5p.", "The remaining notes are on the crystal's structure and ground state.", "Without a U, r²SCAN can turn an insulating sulfide or selenide with moments into a metal, as r²SCAN did GaV₄S₈ in our tests, though most such metals had no gap in HSE06 either.", "r²SCAN can give a metal moments that are too large, or that the real one lacks, and can choose the wrong order."], "values": {"filled_shells": {"Cu 3d": {"electrons_per_atom": 9.7, "centre_eV": -2.31, "lower_mark_eV": -4.4, "upper_mark_eV": -1.0}, "Ni 3d": {"electrons_per_atom": 8.5, "centre_eV": -2.8, "lower_mark_eV": -5.0, "upper_mark_eV": -1.1}, "Sn 5s": {"electrons_per_atom": 1.3, "centre_eV": -8.98, "lower_mark_eV": -14.8, "upper_mark_eV": -4.0}, "Sn 5p": {"electrons_per_atom": 2.0, "centre_eV": null, "lower_mark_eV": null, "upper_mark_eV": -1.9}, "S 3p": {"electrons_per_atom": 4.8, "centre_eV": -4.36, "lower_mark_eV": -6.4, "upper_mark_eV": -1.1}}, "states_at_the_fermi_level_per_eV_per_atom": 0.11, "mean_states_per_eV_per_atom_in_ranges_from_the_fermi_level": {"−1.5 to 0 eV": 0.69, "−0.3 to 0 eV": 0.098, "0 to 0.3 eV": 0.23, "0 to 1.5 eV": 0.27}, "shares_at_the_fermi_level_percent": {"Ni 3d": 43, "S 3p": 30, "Cu 3d": 16, "Sn 5p": 3, "Sn 5s": 1, "the rest": 7}, "states_at_the_fermi_level_per_eV_per_atom_of_its_element": {"Cu 3d": 0.066, "Ni 3d": 0.36, "Sn 5s": 0.005, "Sn 5p": 0.029, "S 3p": 0.064}}, "structure": {"cell": {"a": 11.862, "b": 5.249, "c": 5.423, "beta": 115.25}, "sites": [["Cu", "4c", 0.2463, 0, 0.2382], ["Ni", "2a", 0, 0.5341, 0], ["Sn", "2b", 0, 0.0143, 0.5], ["S", "4c", 0.1272, 0.2725, 0.8998], ["S", "4c", 0.1348, 0.7337, 0.3816]], "relaxed_in": "r²SCAN", "starting_structure": "a calculated one from the Alexandria database"}, "ground_state": {"method": "r²SCAN", "program": "our DFT code", "energy_above_hull_meV_per_atom": 18, "magnetic_order": "antiferromagnetic"}, "notes_on_the_results": {"notes": ["Part of Sn 5p lies far down, among the s bands, which pull its lower mark down to −14.1 eV, and can pull its centre too, which comes out at −6.64 eV, so neither is given as a value.", "Within 1.5 eV of the Fermi level the density of states, per eV and atom and averaged over about 0.1 eV, is highest (1.20) at the lower end of that range. Within 1.5 eV of the Fermi level it is lowest (0.016) at +0.75 eV.", "The remaining notes are on the crystal's structure and ground state.", "The crystal's relaxation began in space group I-42m with 8 atoms in the primitive cell, and didn't keep that symmetry."]}, "run_times": {"this_property": ["Our DFT code, r²SCAN single point with density of states (16 atoms, 8×8×8 k-mesh, 14×14×14 k-mesh for the density of states, spin-polarised): 8.9 min on 16 vCPUs (AMD EPYC)."]}}